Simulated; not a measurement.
{"subject": "Diffusion of one Bi adatom at a B step (with a triangular microfacet) of Zr(0001)", "series": ["Adatoms at a B step (with a triangular microfacet) of Zr(0001), in which the adatom changes", "Bi adatoms at a B step (with a triangular microfacet) of metals' close-packed faces, in which the substrate's metal changes"], "substrate": "The cell has Zr₁₀₈ and one adatom, in 9.55 × 22.64 Å at 90°, and is 26.2 Å high. It was cut from the hcp crystal (a = 3.185 Å in PBEsol, and r²SCAN+rVV10's c/a of 1.589), with close-packed rows along x, and its lowest 54 atoms are held. The slab is the vicinal (1 0 -1 8) face, whose straight steps have no kinks and lie only four or five rows apart. The clean slab was relaxed in each semilocal method, also from one random shake, which found nothing lower by over 0.02 eV. No other reconstruction was tried, whatever the real face does.", "method": {"PBEsol": "Plane-wave PAW in the DFT code, with a cutoff of 420 eV (the middle of a smooth one), 3 × 2 k-points shifted off Γ, Gaussian smearing of 0.15 eV extrapolated to zero, and a dipole correction. Sites and saddles were run without spin, unless a test of each found a lower magnetic state. Each site and saddle is converged to 0.03 eV/Å on DFT's own forces, and each saddle's DFT curvature along its path is negative or nearly zero, unless a doubt says otherwise. Forces had an SCF tolerance of 1e-6 eV an atom, which is looser than the default. Each energy had the default, and the program's search for lower electronic states. In a magnetic slab that search keeps the order of the slab's moments.", "r²SCAN+rVV10": "Converged in the same way at its own lattice constant (+1.5%), with a cutoff of 450 eV. Its points began at PBEsol's, and it had no search of its own for other sites or paths.", "RPBE": "Converged in the same way at its own lattice constant (+2.4%), with a cutoff of 420 eV. PBEsol's points didn't give its barriers, so it had a search of its own, from those paths.", "search": "The learned potential PET-MAD-S v1.6.0 and then PET-OMAD-S v1.0.0, corrected to this case's 65 PBEsol points, proposed the structures. From 22 unlike places it found 9 sites and traced 10 paths between sites, and 3 exchanges with one surface atom, of which DFT followed the lowest if it came within about 0.6 eV of the hops. Every energy here is DFT's, but which sites a saddle joins, and the stability of each point in other directions, rest on that corrected potential.", "left_out": "The energies have no zero-point or thermal part, and no spin–orbit coupling. The cell is neutral, and the surface has no defects but those named."}, "known_errors": ["Against 5 measured barriers along steps, r²SCAN+rVV10's median error is 35% (0.27 eV), and against 10 measured Ehrlich–Schwoebel barriers it is 0.15 eV (120% of their mean size), with 0.68 eV the worst. PBEsol's are 39% and 136%, and RPBE's 30% and 98%. Always guessing the median measured value would err by 18% and 0.05 eV (44%), so both miss our marks. It was noticed afterwards that one measured descent probably counts from a trap at the step's brink. Counted so, r²SCAN+rVV10's median error falls to 0.10 eV (85%), which still misses. Real steps have kinks, at which descent can be easier. On flat faces, mostly of metals, r²SCAN+rVV10's barriers have a median error of 26% against 87 measurements, which misses our mark of 20%.", "Against 26 measured adsorption energies of metal atoms, nearly all on metals, r²SCAN+rVV10's median error is 26% (0.53 eV; always guessing the measured median gives 15%), and it binds too strongly in 21. That misses our mark of 10%.", "A harder search from other starts, begun on another potential, was made for 7 random cases of this sort (1 slower one had not ended, and may do worse). It changed none of 27 barriers by over 0.03 eV, and 1 more had a value in only one of the searches. Rearranged structures are only met by chance, and it met one over 0.1 eV below the usual search's lowest in none of those cases.", "In 4 random cases at steps, one more layer with a finer k-mesh and more vacuum changed barriers by a mean of 0.02 eV (4% of their mean size) and at most 0.05 eV, and adsorption energies by a mean of 0.01 eV (1% or less of their mean size) and at most 0.01 eV. It changed one case's Ehrlich–Schwoebel barriers by more, from +0.09 to -0.06 eV by a hop, and from -0.07 to -0.16 by exchange. Wider terraces weren't tried. "], "meanings": "An adsorption energy is from the clean slab and the free atom, and is negative where the atom binds. The terrace's hop runs along the step, between the first and second rows behind the edge's own. A barrier for descending counts from the lowest site at the brink, or from the terrace's if the brink has none. An Ehrlich–Schwoebel barrier is the descent's saddle less that of the terrace's hop. In an exchange the adatom takes the place of an atom of the edge, and pushes it out to the step's foot. Exchange on the terrace and along the foot isn't covered, though on some (100) faces it is the terrace's easier move.", "doubts": ["Some of these results are doubtful; see the notes after them."], "energies_eV": {"barrier for hopping on the terrace": {"PBEsol": 0.098, "r²SCAN+rVV10": 0.05, "RPBE": 0.083}, "barrier for hopping along the step's foot": {"PBEsol": 0.268, "r²SCAN+rVV10": 0.353, "RPBE": 0.248}, "barrier for descending by a hop": {"PBEsol": 0.908, "r²SCAN+rVV10": 0.835, "RPBE": 0.738}, "Ehrlich–Schwoebel barrier, by a hop": {"PBEsol": 0.874, "r²SCAN+rVV10": 0.803, "RPBE": 0.714}, "barrier for descending by exchange": {"PBEsol": 0.116, "r²SCAN+rVV10": 0.131, "RPBE": 0.122}, "Ehrlich–Schwoebel barrier, by exchange": {"PBEsol": 0.082, "r²SCAN+rVV10": 0.099, "RPBE": 0.098}, "energy at the step's foot, from the terrace": {"PBEsol": -0.642, "r²SCAN+rVV10": -0.726, "RPBE": -0.519}, "adsorption energy at the step's foot": {"PBEsol": -5.013, "r²SCAN+rVV10": -4.866, "RPBE": -4.123}}, "agreement_between_methods": ["The barrier for hopping along the step's foot spans 0.105 eV among these 3 methods, or 36% of their mean size.", "The adsorption energy at the step's foot spans 0.890 eV among these 3 methods, or 19% of their mean size.", "Of descent by a hop and descent by exchange, descent by exchange is lower in PBEsol, r²SCAN+rVV10 and RPBE.", "They agree on the sign of each energy that more than one of them gives."], "rates_per_second": {"about": "At 25, 100, 250 and 400 °C, for crossing one copy of that saddle from the site that its barrier counts from, by transition-state theory with no tunnelling or recrossing. Every method takes PBEsol's prefactors, which treat the adatom alone, on a held slab, as a quantum harmonic oscillator. The prefactors haven't been checked against measurements, and an error of 0.1 eV in a barrier changes a rate 49-fold at 25 °C and 5.6-fold at 400 °C.", "hopping on the terrace": {"prefactor": "1.2e12, 1.2e12, 1.2e12, 1.2e12 (from vibrations of 1.1, 1.9 and 2.8 THz at the site, and 1.6 and 2.9 THz across the saddle)", "note": "The barrier is under 3 kT from 25 °C in r²SCAN+rVV10, and from 100 °C in RPBE, and from 250 °C in PBEsol. The motion is then no longer by separate hops, and the rate is only a scale.", "PBEsol": "2.7e10, 5.9e10, 1.4e11, 2.3e11", "r²SCAN+rVV10": "1.8e11, 2.6e11, 4.1e11, 5.2e11", "RPBE": "4.9e10, 9.4e10, 2.0e11, 3.0e11", "fastest_over_slowest": "6.5, 4.4, 2.9, 2.3"}, "hopping along the step's foot": {"prefactor": "1.6e12, 1.6e12, 1.6e12, 1.6e12 (from vibrations of 1.9, 2.4 and 2.6 THz at the site, and 2.4 and 3.0 THz across the saddle)", "PBEsol": "4.7e7, 3.8e8, 4.2e9, 1.6e10", "r²SCAN+rVV10": "1.7e6, 2.7e7, 6.4e8, 3.6e9", "RPBE": "1.0e8, 7.2e8, 6.5e9, 2.2e10", "fastest_over_slowest": "60, 26, 10, 6.1"}, "descending by a hop": {"prefactor": "1.3e12, 1.3e12, 1.3e12, 1.3e12 (from vibrations of 1.4, 1.9 and 2.8 THz at the site, and 1.9 and 3.0 THz across the saddle)", "PBEsol": "5.9e-4, 7.2e-1, 2.4e3, 2.1e5", "r²SCAN+rVV10": "1.0e-2, 6.9e0, 1.2e4, 7.4e5", "RPBE": "4.4e-1, 1.4e2, 1.0e5, 3.9e6", "fastest_over_slowest": "7.5e2, 2.0e2, 43, 19"}, "descending by exchange": {"prefactor": "1.2e12, 1.2e12, 1.2e12, 1.2e12 (assumed to be that for hopping on the terrace, so these rates may be tenfold off or more)", "note": "The barrier is under 3 kT from 250 °C in PBEsol, r²SCAN+rVV10 and RPBE. The motion is then no longer by separate hops, and the rate is only a scale.", "PBEsol": "1.4e10, 3.4e10, 9.4e10, 1.7e11", "r²SCAN+rVV10": "7.6e9, 2.1e10, 6.8e10, 1.3e11", "RPBE": "1.1e10, 2.8e10, 8.2e10, 1.5e11", "fastest_over_slowest": "1.8, 1.6, 1.4, 1.3"}}, "sites_and_saddles_in_PBEsol": {"terrace site": {"nearest_neighbours_A": "2 Zr at 2.94, 1 Zr at 3.26, 1 Zr at 3.27", "distance_beyond_the_edge's_row_A": -4.01, "height_over_the_edge's_row_A": 2.22, "most_displaced_atom_of_the_slab": "Zr, by 0.33 Å", "adatom's_Hirshfeld_moment_muB": 0.0, "change_in_the_work_function_eV": 0.06, "atoms_around_the_adatom_A": "Bi 0.00 0.00 0.00; Zr 0.96 2.01 -1.91; Zr -0.88 -1.19 -2.54; Zr -2.28 1.63 -1.67; Zr 2.21 -0.98 -2.21; Zr -0.83 4.36 -1.24; Zr 0.77 0.33 -4.57"}, "saddle on the terrace": {"energy_over_the_terrace_site_eV": 0.098, "nearest_neighbours_A": "1 Zr at 2.91, 2 Zr at 3.04", "distance_beyond_the_edge's_row_A": -4.0, "height_over_the_edge's_row_A": 2.27, "most_displaced_atom_of_the_slab": "Zr, by 0.28 Å", "adatom's_Hirshfeld_moment_muB": 0.0, "change_in_the_work_function_eV": 0.07, "adatom's_rough_share_of_the_motion_along_the_path": 0.59, "atoms_around_the_adatom_A": "Bi 0.00 0.00 0.00; Zr 0.00 -1.19 -2.65; Zr 1.61 1.83 -1.82; Zr -1.61 1.83 -1.82; Zr 3.11 -1.01 -2.29; Zr -3.11 -1.01 -2.29"}, "site at the brink": {"energy_over_the_terrace_site_eV": 0.063, "nearest_neighbours_A": "1 Zr at 2.95, 1 Zr at 2.96, 1 Zr at 3.15, 1 Zr at 3.22", "distance_beyond_the_edge's_row_A": -1.22, "height_over_the_edge's_row_A": 2.16, "most_displaced_atom_of_the_slab": "Zr, by 0.47 Å", "adatom's_Hirshfeld_moment_muB": 0.0, "change_in_the_work_function_eV": 0.14, "atoms_around_the_adatom_A": "Bi 0.00 0.00 0.00; Zr -0.95 -1.24 -2.50; Zr 1.09 1.95 -1.93; Zr -2.06 1.54 -1.81; Zr 2.22 -0.91 -2.15; Zr 0.60 0.28 -4.49"}, "saddle of the descent by a hop": {"energy_over_the_terrace_site_eV": 0.972, "nearest_neighbours_A": "2 Zr at 2.86", "distance_beyond_the_edge's_row_A": 1.24, "height_over_the_edge's_row_A": 1.95, "most_displaced_atom_of_the_slab": "Zr, by 0.11 Å", "adatom's_Hirshfeld_moment_muB": 0.0, "change_in_the_work_function_eV": 0.29, "adatom's_rough_share_of_the_motion_along_the_path": 0.9, "atoms_around_the_adatom_A": "Bi 0.00 0.00 0.00; Zr -1.61 -0.80 -2.23; Zr 1.62 -0.80 -2.23; Zr 0.00 -3.51 -2.61; Zr 0.00 0.52 -4.42; Zr -1.59 3.10 -3.57; Zr 1.60 3.10 -3.57"}, "saddle of the descent by exchange": {"energy_over_the_terrace_site_eV": 0.18, "nearest_neighbours_A": "1 Zr at 2.91, 1 Zr at 2.97, 1 Zr at 3.14, 1 Zr at 3.23", "distance_beyond_the_edge's_row_A": -1.06, "height_over_the_edge's_row_A": 2.03, "most_displaced_atom_of_the_slab": "Zr, by 0.88 Å", "adatom's_Hirshfeld_moment_muB": 0.0, "change_in_the_work_function_eV": 0.1, "adatom's_rough_share_of_the_motion_along_the_path": 0.29, "atoms_around_the_adatom_A": "Bi 0.00 0.00 0.00; Zr -0.54 2.35 -1.63; Zr 1.18 -1.41 -2.33; Zr -2.02 -1.15 -2.11; Zr 2.37 1.36 -1.71; Zr -3.53 1.48 -1.76; Zr -0.43 0.21 -4.22"}, "site at the step's foot": {"energy_over_the_terrace_site_eV": -0.642, "nearest_neighbours_A": "2 Zr at 3.04, 2 Zr at 3.05, 1 Zr at 3.18", "distance_beyond_the_edge's_row_A": 2.58, "height_over_the_edge's_row_A": 0.18, "most_displaced_atom_of_the_slab": "Zr, by 0.10 Å", "adatom's_Hirshfeld_moment_muB": 0.0, "change_in_the_work_function_eV": 0.12, "atoms_around_the_adatom_A": "Bi 0.00 0.00 0.00; Zr 1.63 1.41 -2.15; Zr -1.63 1.40 -2.15; Zr -1.68 -2.43 -0.76; Zr 1.67 -2.43 -0.76; Zr 0.00 -1.28 -2.91"}, "saddle along the step's foot": {"energy_over_the_terrace_site_eV": -0.374, "nearest_neighbours_A": "1 Zr at 2.86, 1 Zr at 2.93, 2 Zr at 3.26", "distance_beyond_the_edge's_row_A": 2.63, "height_over_the_edge's_row_A": -0.04, "most_displaced_atom_of_the_slab": "Zr, by 0.51 Å", "adatom's_Hirshfeld_moment_muB": 0.0, "change_in_the_work_function_eV": 0.03, "adatom's_rough_share_of_the_motion_along_the_path": 0.74, "atoms_around_the_adatom_A": "Bi 0.00 0.00 0.00; Zr 0.00 1.74 -2.26; Zr 0.00 -2.90 -0.43; Zr 1.55 -1.35 -2.52; Zr -1.56 -1.35 -2.52; Zr 3.13 1.30 -1.90; Zr -3.13 1.30 -1.90"}}, "clean_surface": {"work_function_eV": {"PBEsol": 3.9, "r²SCAN+rVV10": 3.82, "RPBE": 3.65}, "largest_Hirshfeld_moment_of_an_atom_muB": {"PBEsol": 0.0, "r²SCAN+rVV10": 0.97, "RPBE": 0.48}}, "free_atom": {"moment_muB": {"PBEsol": 3.0, "r²SCAN+rVV10": 3.0, "RPBE": 3.0}}, "notes_on_the_results": {"doubts": ["For the terrace site, saddle on the terrace, site at the brink, saddle of the descent by a hop, saddle of the descent by exchange, site at the step's foot, saddle along the step's foot and clean slab, the program warned in RPBE that it couldn't confirm the electronic state as the lowest.", "The clean slab is magnetic in r²SCAN+rVV10 (up to 0.97 μB on an atom) and RPBE (up to 0.48 μB on an atom), but not in PBEsol. That magnetism may be an error of the functional, which its values then carry."]}, "run_times": ["r²SCAN+rVV10 relaxation of a bulk metal in the DFT code (2 atoms): 15 s on 8 vCPUs (AMD EPYC).", "r²SCAN+rVV10 relaxation of a clean slab (108 atoms): 308 s on one H100.", "PBEsol relaxation of a bulk metal in the DFT code (2 atoms): 10 s on 8 vCPUs (AMD EPYC).", "PBEsol relaxation of a clean slab, 2 runs (108 atoms): 24 to 37 s each on one H100.", "search for sites and paths on the learned potential PET-MAD-S v1.6.0 (109 atoms): 862 s on 8 vCPUs (AMD EPYC).", "PBEsol single points that steer the search in the DFT code, 11 runs (109 atoms): 16 to 29 s each on one H100.", "search for sites and paths on the learned potential PET-OMAD-S v1.0.0, corrected to the DFT points so far, 7 runs (109 atoms): 240 to 920 s each on 8 vCPUs (AMD EPYC, Intel Xeon).", "PBEsol points that settle a minimum, and its search for lower states, in the DFT code, 4 runs (109 atoms): 42 to 67 s each on one H100.", "PBEsol points that settle a saddle, and its search for lower states, in the DFT code, 5 runs (109 atoms): 47 to 72 s each on one H100.", "PBEsol single point of a clean slab, with the search for lower states, in the DFT code (108 atoms): 32 s on one H100.", "PBEsol states of a free atom in the DFT code (1 atoms): 13 s on 8 vCPUs (AMD EPYC).", "PBEsol single points for the adatom's vibrations in the DFT code, 6 runs (109 atoms): 24 to 45 s each on one H100.", "r²SCAN+rVV10 single point of a clean slab, with the search for lower states, in the DFT code (108 atoms): 64 s on one H100.", "r²SCAN+rVV10 states of a free atom in the DFT code (1 atoms): 44 s on 8 vCPUs (AMD EPYC).", "r²SCAN+rVV10 points that settle a minimum, and its search for lower states, in the DFT code, 3 runs (109 atoms): 93 to 144 s each on one H100.", "r²SCAN+rVV10 points that settle a saddle, and its search for lower states, in the DFT code, 5 runs (109 atoms): 106 to 128 s each on one H100.", "RPBE relaxation of a bulk metal in the DFT code (2 atoms): 9 s on 8 vCPUs (AMD EPYC).", "RPBE relaxation of a clean slab, 2 runs (108 atoms): 90 to 130 s each on one H100.", "RPBE single point of a clean slab, with the search for lower states, in the DFT code (108 atoms): 110 s on one H100.", "RPBE states of a free atom in the DFT code (1 atoms): 14 s on 8 vCPUs (AMD EPYC).", "RPBE points that settle a minimum, and its search for lower states, in the DFT code, 7 runs (109 atoms): 97 to 176 s each on one H100.", "RPBE points that settle a saddle, and its search for lower states, in the DFT code, 5 runs (109 atoms): 99 to 152 s each on one H100.", "RPBE single points that steer the search in the DFT code, 6 runs (109 atoms): 32 to 57 s each on one H100."]}